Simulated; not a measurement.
{"formula": "MnPt2Zn6", "space_group": "C2/m", "property": "magnetocrystalline anisotropy and orbital moments", "method": {"name": "r²SCAN with spin–orbit coupling, in the projected form, by second variation, summed by tetrahedra", "program": "dft", "known_error": "On 20 ferromagnetic metals in our tests, given their measured structures and orders, it had the measured easy direction for 16 and the anisotropy constant within a factor of two for 10, but another order can reverse its sign. r²SCAN has no unique form for spins that can tilt. On 60 random magnets with small cells, in the DFT code but with smearing, older PAW data and coarser k-meshes, the spin–orbit part in its multicollinear form, which we trust less, differed from the projected form's by a median of 21%, and had the other sign for 6. In the projected form, second variation came within 10% of self-consistent runs for 56 of the 58 of those that had both."}, "notes": ["The anisotropy field is 2K/M, the magnetic hardness is √(K/μ₀M²), and the bound on the energy product is for a coercivity as large as that field.", "With so heavy an element, second variation can be a third off a self-consistent result.", "The anisotropy is for 0 K, and includes the dipolar energy. We haven't tested the orbital moments against measurements.", "The remaining notes are on the crystal's structure and ground state.", "r²SCAN can give a metal moments that are too large, or that the real one lacks, and can choose the wrong order."], "values": {"anisotropy_constant_MJ_per_m3": 0.4, "anisotropy_energy_meV_per_magnetic_atom": 0.32, "easy_axis": "[2 0 −1]", "hard_axis": "[0.29 0 1]", "direction_is_clear_of_the_k_point_error": true, "anisotropy_field_T": 2.5, "magnetic_hardness_parameter": 1.78, "bound_on_the_energy_product_kJ_per_m3": 31, "spin_magnetisation_T": 0.4, "orbital_moments_μB": {"spins along [2 0 −1]": {"Mn": 0.012, "Pt": 0.024}, "spins along b": {"Mn": 0.008, "Pt": 0.036}}}, "structure": {"cell": {"a": 11.617, "b": 3.826, "c": 6.083, "beta": 109.09}, "sites": [["Mn", "2a", 0, 0, 0], ["Pt", "4i", 0.4389, 0, 0.6703], ["Zn", "4i", 0.1052, 0, 0.663], ["Zn", "4i", 0.2226, 0, 0.3373], ["Zn", "4i", 0.3324, 0, 0.0018]], "relaxed_in": "r²SCAN", "starting_structure": "a calculated one from the Alexandria database"}, "ground_state": {"method": "r²SCAN", "program": "dft", "energy_above_hull_meV_per_atom": 64, "magnetic_order": "ferromagnetic"}, "notes_on_the_results": {"notes": ["Spin–orbit coupling is added to the collinear state by second variation. In r²SCAN the spin moments within atomic spheres are Mn 3.99, Pt 0.13 μB.", "The easiest direction is [2 0 −1]. Spins along b cost 0.315 meV per magnetic atom more, and along [0.29 0 1], the hardest, 1.924. The barrier between the first two is K = 0.395 MJ/m³, to within about 0.070 from the k-points and how they are summed.", "In meV per magnetic atom, the energy along b less that along [2 0 −1] is made of +0.341 from spin–orbit coupling in second variation with smearing, +0.009 from removing the smearing and −0.035 from the dipolar fields between the atoms (without a sample's shape). Half the change in each element's spin–orbit energy is Mn +0.287, Pt +0.186, Zn +0.024. That splits what two elements cause together equally between them, and would add up to the first part if second order were exact. Here the shares add up to +0.497, which is far from it, so they are at best a rough guide to which element causes the anisotropy.", "Orbital moments are means over a site's atoms, projected on orthogonalised (Löwdin) atomic orbitals, in second variation, and positive where parallel to the atom's spin.", "The dipolar part is summed over the spin density of the run without spin–orbit coupling. It leaves out each atom's field on itself, taking an atom to be all the points that lie nearest to it. With touching spheres as the atoms, it would be −0.033 meV per magnetic atom, in place of −0.035.", "In its projected form, r²SCAN sees the spin density only along the direction that is being tested, so a tilt of the spins away from that direction has no exchange field.", "The finest k-mesh has 9,720 points. The directions' energies are summed on it by tetrahedra, which have no smearing but converge more slowly with the k-mesh. The density, the spin and orbital moments and the elements' shares have a Gaussian smearing of 0.1 eV. The PAW data and the cutoff, of 627 eV, are the defaults of the DFT code."]}, "run_times": {"this_property": ["r²SCAN single point (9 atoms, 360 k-points, spin-polarised): 34 s on 8 vCPUs (Intel Xeon).", "NumPy and SciPy, dipolar sum over the spin density: 4 s on 8 vCPUs (Intel Xeon).", "r²SCAN single point with force-theorem magnetic anisotropy, continued from the converged state, 2 runs (9 atoms, 360 k-points, spin-polarised): 6.3 min (2,880-point k-mesh for the non-self-consistent bands) and 15 min (9,720-point k-mesh for the non-self-consistent bands) on 8 vCPUs (Intel Xeon).", "Together these used 2.9 vCPU-hours."]}}